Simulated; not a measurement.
{"formula": "Cs3HgCl5", "space_group": "I4/mcm", "property": "Bader charges", "method": {"name": "r²SCAN+rVV10, with Bader's analysis of the density", "program": "our DFT code", "known_error": "In our tests on over 100 crystals, our DFT code's and VASP's mean charges of an element differed by 0.01 e in the median, and by about 0.3 e at most, in perchlorates, where our DFT code's match a calculation with all the electrons."}, "notes": ["Sites are numbered by element in the order of the structure's list, and are given only where an element's atoms differ by 0.05 e or more.", "A Bader charge is not an oxidation state: in a salt it's usually smaller, and in an alloy it also counts how the atoms share the space.", "Our own script averages the atoms' charges, and gives any maximum of the density on a bond between two like atoms of a non-metal or metalloid to those atoms.", "The values leave out spin–orbit coupling.", "The remaining notes are on the crystal's structure and ground state.", "The gap of a halide in r²SCAN+rVV10 is typically 25 to 35% too narrow, by our tests."], "structure": {"cell": {"a": 9.033, "c": 15.205}, "sites": [["Cs", "4a", 0, 0, 0.25], ["Cs", "8h", 0.1543, 0.6543, 0], ["Hg", "4b", 0, 0.5, 0.25], ["Cl", "4c", 0, 0, 0], ["Cl", "16l", 0.1555, 0.6555, 0.3493]], "relaxed_in": "r²SCAN+rVV10", "starting_structure": "a calculated one from the Alexandria database"}, "values": {"mean_charges_e": {"Cs": 0.87, "Hg": 0.85, "Cl": -0.69}, "charges_of_unlike_sites_e": {"Cl1": -0.85, "Cl2": -0.65}, "mean_basin_volumes_Å3": {"Cs": 37.4, "Hg": 24.3, "Cl": 34.8}}, "ground_state": {"method": "r²SCAN+rVV10", "program": "our DFT code", "energy_above_hull_meV_per_atom": 9, "magnetic_order": "none"}, "run_times": {"this_property": ["Our DFT code, r²SCAN+rVV10 single point with Bader charges (18 atoms, 75 k-points): 46 s on 4 vCPUs (Intel Xeon)."]}}